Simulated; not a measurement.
{"formula": "TlAsO2", "space_group": "Cc", "property": "refractive index and optical absorption", "method": {"name": "r²SCAN+rVV10 by independent particles, moved to HSE06's gap, without excitons, local fields, phonons or spin–orbit coupling", "program": "dft", "known_error": "In our tests on 54 crystals with direct gaps over 1.2 eV, it missed the refractive index measured below the gap by 3% on average, while Abbe numbers were about a quarter too high, and absorption near the edge was often only half the measured."}, "notes": ["Local fields would lower the index and the absorption most for light polarised perpendicular to its layers. In our tests on four layered semiconductors, that index less the one within the layers was 0.2 to 0.6 too high, so a large birefringence may be half the real one, and a small one many times too small or of the wrong sign. If p, d or f levels of Tl form a band edge, spin–orbit coupling mixes them, which can brighten a weak or forbidden transition, though not one that parity forbids.", "The onsets share the error of HSE06's gap. In our tests on 150 semiconductors to which it gave 1 to 4 eV, HSE06 missed the measured gap by 0.3 eV on average, and was up to about 1 eV too narrow in ionic ones.", "Coordinates of k are in the reciprocal axes of the conventional cell.", "The remaining notes are on the crystal's structure and ground state.", "The gap in r²SCAN+rVV10 is typically 20 to 30% too narrow, by our tests.", "With spin–orbit coupling a gap in r²SCAN+rVV10 is usually too narrow, so it needn't be nearer the real one than the gap without."], "caution": "Some of these results are doubtful; see the notes after them.", "values": {"refractive_index_at_long_wavelengths": 2.2, "electronic_permittivity": 4.83, "refractive_index_at_589_nm": 2.3, "refractive_index_at_589_nm_by_polarisation": {"perpendicular to the bc plane": 2.24, "along b": 2.3, "along c": 2.35}, "birefringence_at_long_wavelengths": 0.086, "birefringence_at_589_nm": 0.105, "abbe_number": 16, "onset_of_direct_absorption_at_1_per_μm_eV": 3.54, "onset_above_band_gap_eV": 0.37, "onset_of_direct_absorption_at_10_per_μm_eV": 3.91, "direct_absorption_at_589_nm_per_μm": 0, "efficiency_of_an_ideal_solar_cell_0.5_μm_thick_by_direct_absorption_percent": 1.0}, "structure": {"cell": {"a": 12.633, "b": 5.181, "c": 4.737, "beta": 108.98}, "sites": [["Tl", "4a", 0, 0.2508, 0], ["As", "4a", 0.2359, 0.2855, 0.7375], ["O", "4a", 0.0957, 0.2193, 0.5798], ["O", "4a", 0.2346, 0.3798, 0.1094]], "relaxed_in": "r²SCAN+rVV10", "starting_structure": "a calculated one, made by putting other elements into a structure from the Materials Project or the Crystallography Open Database and relaxing it with the learned potential PET-OMat"}, "ground_state": {"method": "r²SCAN+rVV10", "program": "dft", "energy_above_hull_meV_per_atom": 0, "magnetic_order": "none"}, "notes_on_the_results": {"notes": ["Every transition is moved up by 0.59 eV, which makes the least direct gap 3.52 eV, as in HSE06. The band gap in HSE06 is 3.17 eV, and without phonons nothing is absorbed between the two.", "The transition across r²SCAN+rVV10's least direct gap, at the zone-boundary point k = (0.5, 0.5, −0.5), is weak: its Kane energy 2|p|²/m is 0.01 eV, as a mean over polarisations. The first transition at that point whose mean Kane energy is 1 eV or more lies 0.13 eV higher.", "The polarisations' onsets lie close together: their spread, from where one reaches 1 per μm to where all do, is 0.07 eV.", "Up to 11 eV, the mean ε₂, smoothed by 0.1 eV, has peaks of 7.5 at 5.4 eV and 5.3 at 7.6 eV.", "Sunlight (AM1.5G) offers 1.1 mA/cm² above the band gap of 3.17 eV, of which a film 500 nm thick on a mirror, with no reflection at its front, absorbs 0.4 by direct transitions. With only the radiative loss of a perfect absorber with that gap, a film's efficiency would be 1.0%. With so indirect a gap a real film also absorbs with a phonon's help, as silicon does, and could be far more efficient.", "Spin–orbit coupling, which is left out, narrows the least direct gap by 0.12 eV, and may move the onsets by as much.", "The remaining notes are on the crystal's structure and ground state.", "Learned potentials relaxed some other structures of this formula and put them higher, and DFT didn't calculate them, so one may still be lower."]}, "run_times": {"this_property": ["HSE06 single point with band energies (8 atoms, 60 k-points, bands at 3 k-points): 25 s on 16 vCPUs (AMD EPYC).", "r²SCAN+rVV10 single point with independent-particle optics (8 atoms, 120 k-points, 60-point k-mesh for the optics, 70 bands, k·p interpolation between the k-points): 55 s on 4 vCPUs (Intel Xeon).", "r²SCAN+rVV10 single point with independent-particle optics (8 atoms, 120 k-points, 1 k-point for the optics, 15 empty bands): 25 s on 4 vCPUs (Intel Xeon).", "Together these used 12 vCPU-minutes."]}}